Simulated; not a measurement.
{"formula": "V3MoO6", "space_group": "R3", "property": "altermagnetism and spin splitting", "method": {"name": "r²SCAN+U (U = 1 eV on V and 2.7 eV on Mo)", "program": "our DFT code", "known_error": "Its classing of a given order agreed with a second analysis for all 137 antiferromagnets in our tests, so it is as sure as the calculated order and structure."}, "notes": ["The remaining notes are on the crystal's structure and ground state.", "The gap in r²SCAN+U may be too narrow, but a U on Mo or W can also open a gap in a crystal that is really a metal.", "r²SCAN+U can choose the wrong magnetic order, or give one to a crystal that really has none.", "In r²SCAN+U, our DFT code puts Mo₂O₃, of which our lists have no measured sample, 0.2 eV per Mo below a mixture of Mo and MoO₂, while VASP, whose U acts on differently defined d orbitals, puts it 0.1 above. So the energy of a reaction in which trivalent Mo changes its valence is unsure by a few tenths of an eV per Mo, which can bear on the energy above the hull."], "structure": {"cell": {"a": 5.098, "c": 14.123}, "sites": [["V", "3a", 0, 0, 0], ["V", "3a", 0, 0, 0.1992], ["V", "3a", 0, 0, 0.5005], ["Mo", "3a", 0, 0, 0.6973], ["O", "9b", 0.0048, 0.687, 0.5975], ["O", "9b", 0.0143, 0.3066, 0.1011]], "relaxed_in": "r²SCAN+U (U = 1 eV on V and 2.7 eV on Mo)", "starting_structure": "a calculated one from the Materials Project"}, "values": {"is_altermagnet": false, "largest_spin_moment_within_a_sphere_μB": 1.61}, "ground_state": {"method": "r²SCAN+U", "program": "our DFT code", "energy_above_hull_meV_per_atom": 13, "magnetic_order": "antiferromagnetic"}, "notes_on_the_results": {"notes": ["In the calculated order, spins are parallel out to 2.78 Å, and opposed in all of the V1–V2 pairs at 2.81 Å and in all of the Mo–V1 pairs at 2.98 Å. An element's sites are numbered as they come in the structure. The real crystal's pattern can be another.", "It isn't an altermagnet, since a translation takes one spin's atoms to the other's, which makes the two spins' bands the same at every k-point. None of the orders that were searched is one."]}}